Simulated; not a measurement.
{"step": "CH3CH2CH3* → CH3CHCH3* + H*", "face": "NiAl(100)", "about": "Part of a network of reactions for the thermal atomic layer deposition of NiAl on itself. The slab was cut from the crystal at rev-vdW-DF2's lattice (a = 2.881 Å), and is 8.6 Å thick, with its lowest 57% of atoms held and Al outermost. In rev-vdW-DF2 its surface energy is 26% above that of the lowest face that was tried, (110), at chemical potentials midway between those of the film's equilibria with its two neighbouring solids. In rev-vdW-DF2's tests of this slab with Cl, CO and an adatom, a finer k-mesh than the energies' moved an energy of adsorption by up to 0.02 eV (1.4%), a wider cell (where the site was the same) by 0.007 eV (0.4%), and more held layers by 0.03 eV (1.9%), where the percentages are of those energies' mean size.", "method": "Plane-wave PAW DFT in our DFT code. rev-vdW-DF2 made the structures and vibrations, from starts that learned potentials proposed, and r²SCAN+rVV10, optB88-vdW and RPBE are single points on those structures. optB88-vdW is close kin to rev-vdW-DF2, so their agreement shows little, and RPBE has no dispersion, so it binds large fragments too weakly. A star marks what is adsorbed. Each fragment is alone in its cell on a clean face, where a film that grows is crowded and rough. Energies are electronic, with no zero-point energy unless they say so. The slab is Al48Ni36, with its lowest 48 atoms held, in a cell of 1.00 nm² by 27.5 Å, with a dipole correction. Its k-mesh is 2×2 shifted for structures and 3×3 shifted for energies, which are extrapolated from a Gaussian smearing of 0.2 eV. Each energy had a search for lower electronic states. rev-vdW-DF2's also tested for a magnet, and the other methods have spin only where it found one. Wavenumbers are with the slab held still, so by the reduced mass the stretch of a bond to one of its atoms is too low, by up to about half where that atom is much the lighter. Reactants and products are each at their lowest found, and apart, from runs that aren't among those timed here. Free molecules and solids were relaxed in rev-vdW-DF2 too, in cells and meshes of their own, and each method has one cutoff for them and the slab. Atoms count as bonded within 1.22 times the sum of their covalent radii plus 0.1 Å, and hollows of different stacking aren't told apart.", "search": "The learned potential PET-MAD began 18 scans and 40 guesses with the bonds half made, and refined the lowest, which it also tried at 24 other places. Another learned potential climbed from 32 copies of the lowest tops. DFT tried 2 of the lowest paths, and a lower one may exist. Moves between sites and conformers are taken to be faster than the step. One calculator jumped between all these structures, which is the likely cause of any warning on its trajectory's energy.", "known_errors": ["Against 15 barriers of small molecules on Ru, Rh, Ir and NiAl, derived from measurements (three are those of functionals that match molecular beams, one of them RPBE), the mean absolute error was 0.41 eV (46% of the mean size) in rev-vdW-DF2, 0.50 (55%) in r²SCAN+rVV10, 0.35 (39%) in optB88-vdW and 0.16 (18%) in RPBE. On average rev-vdW-DF2 put the 7 from the gas 0.56 eV (77%) too low, the 5 splittings on the surface 0.29 eV (31%) too low and the 3 recombinations 0.28 eV (22%) too high. In rev-vdW-DF2, 29 differences between them of over 0.2 eV (0.87 on average) were 58% off, and 86% had the right sign. So rev-vdW-DF2 missed our pass mark (0.2 eV and 25%, with differences under 50% off and 85% right in sign). RPBE met it. Trends between faces are barely tested. No measured case had a halogen, a precursor or a large ligand, or was on Mo or a silicide.", "A random 162 steps were searched again on PET-MAD alone, about three times as hard and from another seed. In rev-vdW-DF2 its top was over 0.1 eV lower (about 14% of a typical barrier) in 24, and that much higher in 11. Only 10 of the lower ones were converged saddles that lead to the products, and those were at most 0.5 eV lower.", "As a test of the program alone, VASP made r²SCAN+rVV10 single points on the same structures for 1099 steps of smaller fragments without spin. Its barriers differed from our DFT code's by a mean 0.004 eV (0.6% of their mean size), and by at most 0.03."], "outcome": "The top is a saddle that was converged on DFT's forces, with a negative curvature along its mode. DFT relaxations from its two sides gave the structures before and after it. Those could stop at 0.05 eV/Å, so either may be a shelf and no true minimum.", "top_above_the_reactants_eV": {"rev-vdW-DF2": 0.89, "r²SCAN+rVV10": 0.92, "optB88-vdW": 0.94, "RPBE": 1.21, "range": "0.32 eV, 32% of their mean size (0.05 eV without RPBE)"}, "top_above_the_free_molecule_eV": {"rev-vdW-DF2": 0.62, "r²SCAN+rVV10": 0.65, "optB88-vdW": 0.61, "RPBE": 1.35, "range": "0.74 eV, 92% of their mean size (0.04 eV without RPBE)", "signs": "agree"}, "reaction_energy_eV": {"rev-vdW-DF2": -0.56, "r²SCAN+rVV10": -0.61, "optB88-vdW": -0.61, "RPBE": -0.24, "range": "0.37 eV, 73% of their mean size (0.05 eV without RPBE)", "signs": "agree"}, "rates": {"about": "By transition-state theory, at kT/h over the highest in free energy of the top and the two sides, with no tunnelling, diffusion or count of equivalent paths. Where two fragments meet, a constant is per site, and is to be multiplied by both coverages. The adsorbate's atoms vibrate harmonically on a rigid slab, with imaginary modes and those under 50 cm⁻¹ raised to that, which understates the entropy of what is loosely bound.", "°C": [200, 300, 400], "forward": {"rev-vdW-DF2_zero_point_change_to_the_top_eV": -0.18, "rev-vdW-DF2_prefactor_over_the_top_at_300_°C_per_s": "4.2e+11", "log10_rate_constant_per_s": {"rev-vdW-DF2": [4.1, 5.4, 6.4], "r²SCAN+rVV10": [3.7, 5.1, 6.1], "optB88-vdW": [3.5, 4.9, 6.0], "RPBE": [0.6, 2.5, 3.9], "range": [3.5, 2.9, 2.5], "range_without_RPBE": [0.6, 0.5, 0.4]}}, "backward": {"rev-vdW-DF2_zero_point_change_to_the_top_eV": -0.04, "rev-vdW-DF2_prefactor_over_the_top_at_300_°C_per_s": "1.2e+13", "log10_rate_constant_per_s": {"rev-vdW-DF2": [-2.0, 0.7, 2.6], "r²SCAN+rVV10": [-2.9, -0.1, 1.9], "optB88-vdW": [-3.1, -0.3, 1.8], "RPBE": [-2.0, 0.7, 2.5], "range": [1.1, 1.0, 0.8], "range_without_RPBE": [1.1, 1.0, 0.8]}}, "from_the_gas": {"about": "Of an ideal gas that is trapped at every collision, and then either leaves or takes this step, on 15 sites a nm².", "collisions_per_site_and_s_at_10_Pa": [12000.0, 11000.0, 10000.0], "log10_chance_per_collision": {"rev-vdW-DF2": [-8.2, -7.2, -6.5], "r²SCAN+rVV10": [-8.6, -7.5, -6.7], "optB88-vdW": [-8.2, -7.2, -6.4], "RPBE": [-16.1, -13.7, -12.0], "range": [7.9, 6.5, 5.6], "range_without_RPBE": [0.4, 0.3, 0.3]}}}, "in_rev-vdW-DF2": {"apart": {"CH3CH2CH3*": "no bond to the slab", "CH3CHCH3*": "C to 1 Al", "H*": "H to 1 Al"}, "along_the_path": {"before": {"eV_against_the_top_on_the_structures_mesh": -0.92, "parting_C5–H6_Å": 1.12, "bonded": "no bond to the slab"}, "top": {"eV_against_the_top_on_the_structures_mesh": 0.0, "parting_C5–H6_Å": 1.53, "bonded": "C to 1 Al; H to 2 Al"}, "after": {"eV_against_the_top_on_the_structures_mesh": -1.37, "parting_C5–H6_Å": 3.32, "bonded": "C to 1 Al; H to 1 Al"}}, "at_the_top": {"bonds_to_the_slab_Å": {"C5–Al(s)": [2.24], "H6–Al(s)": [1.84, 1.97]}, "own_bonds_Å": {"C1–C5": 1.52, "C5–C8": 1.52}, "bader_charge_e": -0.81, "bader_charges_e": {"C1": 0.02, "C5": -0.37, "C8": 0.02}, "work_function_eV": {"clean": 4.22, "with_it": 3.9}, "largest_move_of_a_slab_atom_Å": 0.14, "wavenumbers_cm-1": "1229i 50 73 81 167 182 199 209 369 404 831 847 898 900 953 1088 1090 1156 1237 1296 1344 1364 1407 1420 1423 1434 2755 2896 2901 2956 2961 2968 2975", "structure_Å": "C1 0.00 0.00 3.06; H2 1.01 -0.05 2.62; H3 0.12 0.30 4.12; H4 -0.43 -1.02 3.05; C5 -0.90 0.99 2.33; H6 -1.58 -0.02 1.40; H7 -0.33 1.93 2.14; C8 -2.16 1.34 3.11; H9 -2.84 0.47 3.19; H10 -2.72 2.16 2.64; H11 -1.90 1.65 4.14; Al(s) -0.87 1.05 0.09; Al(s) -2.41 -1.26 0.11"}}, "notes": ["In RPBE the reactant lies above the free molecule at this structure, so that method's rates here mean little.", "No barrier was sought between the gas and its adsorbed state."], "run_times": ["a search for a fragment's poses with the learned potential PET-MAD (95 atoms): 517 s on 16 vCPUs (AMD EPYC).", "a search for a step's saddles with the learned potential PET-MAD (95 atoms): 840 s on 16 vCPUs (AMD EPYC).", "rev-vdW-DF2 search for a saddle and its ends in our DFT code, with the learned potential PET-MAD choosing the steps (95 atoms): 983 s on 16 vCPUs (Intel Xeon).", "rev-vdW-DF2 relaxation of a slab in our DFT code (84 atoms): 53 s on 16 vCPUs (Intel Xeon).", "rev-vdW-DF2 single point on a slab in our DFT code, with a search for lower electronic states, 3 runs (84 to 95 atoms): 37 to 411 s each on 16 vCPUs (AMD EPYC, Intel Xeon).", "r²SCAN+rVV10 single point on a slab in our DFT code, with a search for lower electronic states, 2 runs (84 to 95 atoms): 130 to 207 s each on 16 vCPUs (AMD EPYC, Intel Xeon).", "optB88-vdW single point on a slab in our DFT code, with a search for lower electronic states, 2 runs (84 to 95 atoms): 73 to 112 s each on 16 vCPUs (Intel Xeon).", "RPBE single point on a slab in our DFT code, with a search for lower electronic states, 2 runs (84 to 95 atoms): 44 to 98 s each on 16 vCPUs (Intel Xeon).", "searches for saddles and their ends with a learned potential, and not DFT (95 atoms): 10 s on one shared H100.", "rev-vdW-DF2 force constants of an adsorbate by finite differences in our DFT code, 2 runs (95 atoms): 518 to 1,300 s each on 16 vCPUs (AMD EPYC, Intel Xeon)."]}